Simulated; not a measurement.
{"material": "amorphous SiO₂/largely crystalline HfO₂ with an oxide layer of 75% Zr and 25% B", "family": "dipole layers between amorphous silica and largely crystalline hafnia", "design": {"dopant": "B", "codopant": "Zr", "share": 75}, "added_cations_1e14_per_cm2": {"B": 1.81, "Zr": 5.44}, "method": "Learned potentials made this structure. NEP89 quenched the two films, and PET-MAD relaxed them, and then, with every mass set to 25 u, melted the middle of the stack at 5000 K, held it at 3200 K for 4.5 ps, cooled it to 1400 K in 9 ps and then to 100 K, and relaxed it. r²SCAN at 500 eV (PAW, Γ point, dipole correction) then relaxed it for up to 12 steps, towards 0.12 eV/Å. Atoms tagged 0 stayed where the potentials put them, and those tagged 2 moved as one body. The undoped stacks' and crystalline oxides' values were calculated beforehand in the DFT code, with the same PAW files. A threshold shift is the vacuum step of a blank, which is the same stack with a layer of HfO₂, less this stack's.", "check_against_measurements": "This method missed its check: for six elements, differences between mean shifts were 0.32 V off, where 0.25 was allowed and predicting no change gives 0.44. That supports a large change's direction, and not its size. The other quantities are unchecked. No measured shift was compared for B. No measured shift was compared for Zr.", "limits": "There is no silicon channel, gate metal or fixed charge, and the layer was put at the interface by hand. The potentials have no explicit long-range electrostatics. PET-MAD's energies favour large dipoles more than r²SCAN's do, so it probably exaggerates differences between layers. The slab's free faces can set its gap. The melt's height is fixed by an assumed volume for each oxide, which the added thickness mostly repeats.", "note": "This is one small glass. Its step scatters from glass to glass by 0.6 to 1.2 V, depending on the layer, so only the mean of many is a prediction. A state's shares are as the DFT code divides it among the atoms, and another division would give other shares.", "zero_of_the_shifts": "The blank only adds HfO₂ to HfO₂, which should shift nothing, yet its vacuum step lies 0.26 ± 0.05 V from that of the stack with no layer, for an unknown cause. So the zero of these shifts is unsure by about that much, and those from the blank were mostly more negative than the measured ones. This layer's mean shift is negative from the blank and positive from the stack with no layer, so the calculation doesn't show which way it moves a threshold.", "threshold_shift_of_all_cells_V": {"mean": -0.106, "standard_error": 0.074, "cells": 128, "mean_from_the_stack_with_no_layer": 0.158}, "r2SCAN": {"vacuum_step_hafnia_less_silica_eV": -1.719, "slab_gap_eV": 4.432, "highest_filled_state_shares": {"O": 0.95, "Si": 0.0, "Hf": 0.05, "Zr": 0.0, "B": 0.0}, "lowest_empty_state_shares": {"O": 0.36, "Si": 0.0, "Hf": 0.33, "Zr": 0.3, "B": 0.01}, "threshold_shift_V": -0.205, "largest_force_left_eV_per_angstrom": 1.137, "dopants": {"B": {"effective_coordination_number": 2.98, "oxygen_bond_angstrom": 1.375, "share_of_its_oxygens_on_Si": 0.0, "share_of_its_oxygens_on_Hf": 0.67}, "Zr": {"effective_coordination_number": 4.74, "oxygen_bond_angstrom": 2.046, "share_of_its_oxygens_on_Si": 0.28, "share_of_its_oxygens_on_Hf": 0.56}}, "Si_O_Si_bridges": 44, "oxygens_on_one_Si": 8, "O_O_bonds": 0}, "structure_from_the_learned_potentials": {"cell_angstrom": [10.5, 10.5, 29.0], "elements": "O O O O O Si O Si O O O O Si O Si O Si O Si O O O O Si O Si Si Si O Si O O O Si O Si Si O Si Si O O Si O O Si O Si O O O O O O O Si Si O O O O Si O O O O O O Si O O Si O O O O Hf O Hf Hf Hf Hf O O O O O O O Hf O O O O O O Hf O Hf Hf O O O O O O Hf O O O O Hf O Hf O O O Hf O Hf O O O O Hf O O O O O Hf Hf Hf O O Hf Hf O O Hf O Hf Hf Hf O Zr O O O O O O O Zr O Zr O Zr Zr O B O B O O Zr O", "tags": "11101000101010011001111111101001000111111101001000110011101000000100001011211122222121222121112122121111212211212121222222112212221211111211211211111111111111111111111", "positions_angstrom": [[4.029, 1.846, 10.316], [2.419, 7.663, 9.788], [6.039, 5.693, 11.668], [7.817, 4.798, 7.945], [10.109, 4.088, 11.986], [1.522, 1.25, 6.194], [5.402, 3.393, 7.688], [4.64, 0.647, 6.325], [4.299, 9.479, 12.875], [2.52, 8.545, 5.374], [4.325, 4.692, 9.739], [1.077, 5.396, 6.675], [4.47, 0.546, 9.403], [9.558, 6.74, 7.906], [8.636, 4.002, 6.788], [9.743, 0.999, 9.543], [1.926, 6.914, 11.136], [3.071, 0.876, 6.08], [10.462, 2.067, 8.547], [8.515, 8.003, 19.251], [0.621, 7.654, 11.732], [7.428, 6.678, 9.581], [5.47, 1.405, 12.714], [0.302, 4.375, 10.569], [1.012, 0.509, 11.72], [9.632, 8.196, 12.082], [4.468, 0.432, 13.491], [1.106, 8.886, 6.091], [8.558, 6.995, 11.826], [4.436, 5.568, 5.693], [0.708, 10.421, 5.631], [0.661, 3.082, 9.673], [4.964, 9.688, 5.691], [10.241, 6.297, 6.486], [1.336, 2.779, 5.588], [9.848, 2.872, 12.984], [5.081, 4.436, 11.169], [9.242, 1.594, 12.138], [5.483, 1.742, 11.14], [9.965, 0.528, 11.111], [3.157, 6.84, 12.223], [9.601, 5.147, 9.874], [2.011, 4.146, 6.221], [9.377, 9.523, 11.147], [1.316, 8.785, 7.718], [4.153, 4.334, 8.172], [0.91, 2.536, 13.434], [5.995, 3.208, 6.164], [0.04, 7.7, 5.708], [4.352, 5.691, 7.314], [1.57, 5.356, 10.788], [9.391, 8.662, 13.583], [7.597, 3.036, 6.058], [9.241, 5.176, 5.819], [3.178, 10.086, 9.406], [1.415, 0.992, 13.243], [7.094, 6.889, 11.146], [9.753, 3.099, 7.53], [6.197, 8.113, 11.664], [5.626, 4.54, 5.299], [3.855, 8.33, 7.613], [4.02, 8.399, 5.983], [4.667, 7.1, 5.247], [5.421, 1.825, 5.559], [1.115, 1.322, 7.739], [5.873, 0.386, 10.293], [2.792, 3.655, 7.574], [5.012, 0.698, 7.909], [2.661, 8.774, 8.635], [3.067, 4.83, 5.179], [6.151, 3.198, 10.983], [8.626, 5.834, 8.874], [3.972, 8.838, 17.656], [5.796, 5.569, 20.221], [2.228, 1.852, 23.82], [5.996, 8.067, 14.92], [3.713, 8.944, 19.752], [6.891, 2.773, 16.294], [7.478, 8.25, 23.393], [2.226, 5.664, 22.298], [0.477, 8.251, 23.396], [0.478, 2.999, 23.395], [7.478, 6.777, 22.005], [10.431, 7.113, 17.891], [0.477, 9.501, 21.811], [4.893, 0.887, 17.538], [0.478, 1.528, 22.005], [5.729, 7.105, 23.819], [0.478, 4.251, 21.812], [3.552, 10.332, 16.394], [9.225, 9.544, 23.766], [8.185, 0.347, 15.238], [3.124, 3.11, 18.576], [0.564, 4.598, 17.709], [9.226, 1.852, 23.819], [9.216, 5.287, 20.136], [3.978, 8.25, 23.396], [7.476, 1.527, 22.005], [1.587, 2.834, 17.206], [5.727, 5.663, 22.297], [5.637, 8.324, 19.71], [7.592, 0.204, 18.028], [9.276, 10.414, 20.142], [2.384, 6.962, 16.549], [2.227, 7.103, 23.821], [0.63, 2.394, 19.149], [5.726, 0.414, 22.295], [9.227, 7.103, 23.82], [1.938, 8.146, 19.692], [0.691, 8.053, 15.502], [3.975, 4.249, 21.814], [0.061, 8.655, 19.222], [7.477, 9.5, 21.809], [8.487, 6.721, 17.646], [3.975, 9.5, 21.812], [4.316, 5.634, 17.796], [2.225, 9.545, 23.769], [2.227, 0.414, 22.296], [0.478, 6.778, 22.006], [9.227, 0.415, 22.294], [5.727, 1.854, 23.82], [5.727, 4.295, 23.771], [5.52, 3.182, 19.572], [5.721, 0.408, 20.216], [7.477, 2.999, 23.396], [3.978, 1.527, 22.006], [2.11, 1.01, 16.726], [3.977, 6.776, 22.009], [7.475, 4.25, 21.812], [2.224, 4.294, 23.772], [4.355, 1.58, 19.29], [9.228, 5.664, 22.296], [7.196, 9.488, 19.705], [10.421, 9.942, 17.745], [3.037, 8.747, 15.205], [9.53, 1.185, 18.567], [4.087, 4.745, 19.508], [9.227, 4.293, 23.769], [8.442, 2.605, 19.396], [6.698, 0.882, 16.33], [5.728, 9.545, 23.768], [0.434, 4.329, 19.706], [7.341, 4.178, 19.716], [3.977, 2.999, 23.396], [6.485, 7.19, 17.016], [2.837, 4.844, 13.859], [2.192, 4.082, 15.712], [2.18, 5.273, 20.146], [0.693, 0.129, 14.368], [4.019, 4.138, 12.344], [8.963, 3.318, 14.231], [4.241, 6.11, 14.605], [2.998, 1.095, 13.591], [4.457, 7.03, 16.489], [9.202, 5.635, 15.927], [4.858, 7.633, 13.056], [2.896, 0.3, 19.858], [0.708, 5.869, 16.04], [8.638, 3.654, 16.162], [7.777, 4.857, 17.874], [2.007, 8.007, 15.71], [5.028, 0.368, 15.044], [6.939, 7.874, 15.88], [8.252, 8.188, 16.056], [9.986, 2.299, 16.794], [9.743, 9.6, 15.234], [1.181, 5.777, 14.064]]}, "structure_after_r2SCAN": {"cell_angstrom": [10.5, 10.5, 29.0], "elements": "O O O O O Si O Si O O O O Si O Si O Si O Si O O O O Si O Si Si Si O Si O O O Si O Si Si O Si Si O O Si O O Si O Si O O O O O O O Si Si O O O O Si O O O O O O Si O O Si O O O O Hf O Hf Hf Hf Hf O O O O O O O Hf O O O O O O Hf O Hf Hf O O O O O O Hf O O O O Hf O Hf O O O Hf O Hf O O O O Hf O O O O O Hf Hf Hf O O Hf Hf O O Hf O Hf Hf Hf O Zr O O O O O O O Zr O Zr O Zr Zr O B O B O O Zr O", "tags": "11101000101010011001111111101001000111111101001000110011101000000100001011211122222121222121112122121111212211212121222222112212221211111211211211111111111111111111111", "positions_angstrom": [[4.072, 1.812, 10.291], [2.408, 7.624, 9.756], [6.285, 5.471, 11.522], [7.817, 4.798, 7.945], [10.123, 3.852, 11.995], [1.522, 1.25, 6.194], [5.402, 3.393, 7.688], [4.64, 0.647, 6.325], [4.068, 9.597, 12.73], [2.52, 8.545, 5.374], [4.362, 4.662, 9.734], [1.077, 5.396, 6.675], [4.464, 0.501, 9.389], [9.558, 6.74, 7.906], [8.636, 4.002, 6.788], [9.695, 0.949, 9.434], [1.923, 6.864, 11.103], [3.071, 0.876, 6.08], [10.462, 2.067, 8.547], [8.506, 7.454, 18.976], [0.635, 7.623, 11.718], [7.502, 6.775, 9.604], [5.439, 1.401, 12.668], [0.26, 4.317, 10.597], [0.793, 0.413, 11.701], [9.64, 8.172, 11.997], [4.242, 0.563, 13.334], [1.106, 8.886, 6.091], [8.564, 6.966, 11.909], [4.436, 5.568, 5.693], [0.708, 10.421, 5.631], [0.652, 3.051, 9.676], [4.964, 9.688, 5.691], [10.241, 6.297, 6.486], [1.336, 2.779, 5.588], [9.525, 2.64, 12.861], [5.238, 4.334, 11.076], [8.937, 1.447, 11.902], [5.538, 1.655, 11.082], [9.802, 0.413, 10.976], [3.185, 6.844, 12.16], [9.548, 5.108, 9.922], [2.011, 4.146, 6.221], [9.299, 9.38, 10.944], [1.316, 8.785, 7.718], [4.153, 4.334, 8.172], [0.343, 2.092, 13.66], [5.995, 3.208, 6.164], [0.04, 7.7, 5.708], [4.352, 5.691, 7.314], [1.523, 5.313, 10.79], [9.474, 8.817, 13.442], [7.597, 3.036, 6.058], [9.241, 5.176, 5.819], [3.149, 10.081, 9.416], [1.273, 0.842, 13.213], [7.119, 6.823, 11.187], [9.753, 3.099, 7.53], [6.121, 7.92, 11.846], [5.626, 4.54, 5.299], [3.855, 8.33, 7.613], [4.02, 8.399, 5.983], [4.667, 7.1, 5.247], [5.421, 1.825, 5.559], [1.115, 1.322, 7.739], [5.854, 0.257, 10.278], [2.792, 3.655, 7.574], [5.012, 0.698, 7.909], [2.661, 8.774, 8.635], [3.067, 4.83, 5.179], [6.258, 3.061, 10.837], [8.626, 5.834, 8.874], [3.737, 8.434, 17.481], [5.835, 5.034, 20.061], [2.26, 1.284, 23.654], [6.061, 8.595, 15.169], [3.654, 8.436, 19.585], [6.755, 2.138, 16.233], [7.509, 7.682, 23.227], [2.258, 5.096, 22.132], [0.509, 7.683, 23.23], [0.509, 2.432, 23.229], [7.51, 6.209, 21.839], [10.45, 6.681, 17.56], [0.508, 8.934, 21.645], [4.901, 0.269, 17.378], [0.51, 0.96, 21.84], [5.76, 6.537, 23.653], [0.51, 3.683, 21.647], [3.449, 9.965, 16.186], [9.257, 8.976, 23.601], [8.5, 0.224, 15.337], [3.124, 2.62, 18.462], [0.823, 4.262, 17.628], [9.258, 1.284, 23.653], [9.241, 4.704, 19.966], [4.01, 7.682, 23.231], [7.508, 0.959, 21.839], [1.608, 2.436, 17.041], [5.758, 5.095, 22.131], [5.593, 7.82, 19.248], [7.522, -0.407, 17.814], [9.323, 9.888, 19.879], [2.485, 6.481, 16.181], [2.259, 6.535, 23.656], [0.54, 1.94, 18.979], [5.758, -0.154, 22.129], [9.259, 6.535, 23.655], [1.866, 7.678, 19.469], [0.762, 7.623, 15.222], [4.007, 3.682, 21.648], [0.011, 8.189, 18.934], [7.508, 8.933, 21.644], [8.501, 6.223, 17.314], [4.007, 8.932, 21.646], [4.308, 5.28, 17.766], [2.256, 8.977, 23.604], [2.258, -0.153, 22.13], [0.509, 6.21, 21.84], [9.259, -0.153, 22.128], [5.759, 1.286, 23.654], [5.758, 3.727, 23.606], [5.516, 2.65, 19.431], [5.729, -0.15, 20.052], [7.509, 2.431, 23.23], [4.009, 0.96, 21.841], [2.07, 0.543, 16.844], [4.009, 6.208, 21.843], [7.507, 3.682, 21.646], [2.256, 3.726, 23.606], [4.377, 1.046, 19.09], [9.259, 5.096, 22.131], [7.178, 8.952, 19.481], [10.378, 9.492, 17.448], [3.11, 8.344, 14.927], [9.466, 0.737, 18.324], [4.101, 4.204, 19.401], [9.258, 3.725, 23.603], [8.248, 1.976, 19.176], [6.664, 0.229, 16.068], [5.759, 8.977, 23.603], [0.495, 3.849, 19.557], [7.356, 3.665, 19.524], [4.009, 2.431, 23.231], [6.609, 6.661, 16.472], [3.177, 4.598, 13.919], [2.357, 3.609, 15.579], [2.237, 4.788, 20.034], [1.131, -0.247, 14.384], [4.202, 4.051, 12.287], [8.438, 3.098, 13.944], [4.525, 6.046, 14.54], [2.826, 1.366, 13.249], [4.524, 6.729, 16.569], [9.283, 5.057, 15.748], [4.642, 7.766, 13.145], [2.912, -0.205, 19.746], [0.758, 5.394, 15.862], [8.441, 3.1, 15.922], [7.76, 4.37, 17.668], [2.086, 7.533, 15.368], [4.713, 0.411, 14.893], [7.037, 7.767, 15.735], [8.387, 7.896, 15.875], [10.009, 2.056, 16.641], [9.972, 9.356, 15.217], [1.436, 5.354, 13.91]]}, "run_times": ["melt and quench of 2 cells with the learned potential PET-MAD, 64 runs (167 atoms): 2,121 to 6,222 s each on 4 vCPUs (AMD EPYC, Intel Xeon).", "r²SCAN relaxation, 128 runs (167 atoms): 126 to 1,137 s each on 16 vCPUs (AMD EPYC, Intel Xeon).", "HSE06 single point, 4 runs (167 atoms): 639 to 1,405 s each on 16 vCPUs (AMD EPYC, Intel Xeon)."]}